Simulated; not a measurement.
{"formula": "Pd3Pt4Ge", "space_group": "I4/mmm", "property": "Bader charges", "method": {"name": "r²SCAN, with Bader's analysis of the density", "program": "our DFT code", "known_error": "In our tests on over 100 crystals, our DFT code's and VASP's mean charges of an element differed by 0.01 e in the median, and by about 0.3 e at most, in perchlorates, where our DFT code's match a calculation with all the electrons."}, "notes": ["Sites are numbered by element in the order of the structure's list, and are given only where an element's atoms differ by 0.05 e or more.", "A Bader charge is not an oxidation state: in a salt it's usually smaller, and in an alloy it also counts how the atoms share the space.", "Our own script averages the atoms' charges, and gives any maximum of the density on a bond between two like atoms of a non-metal or metalloid to those atoms.", "Electrons between the atoms, as in an electride, count as an atom's unless the density has a maximum there.", "The values leave out spin–orbit coupling."], "values": {"mean_charges_e": {"Pd": 0.08, "Pt": -0.26, "Ge": 0.78}, "charges_of_unlike_sites_e": {"Pd1": 0.05, "Pd2": 0.1}, "mean_basin_volumes_Å3": {"Pd": 14.1, "Pt": 16.5, "Ge": 11.8}}, "structure": {"cell": {"a": 3.958, "c": 15.328}, "sites": [["Pd", "2a", 0, 0, 0], ["Pd", "4e", 0, 0, 0.248], ["Pt", "8g", 0, 0.5, 0.121], ["Ge", "2b", 0, 0, 0.5]], "relaxed_in": "r²SCAN", "starting_structure": "a calculated one from the Alexandria database"}, "ground_state": {"method": "r²SCAN", "program": "our DFT code", "energy_above_hull_meV_per_atom": 61, "magnetic_order": "none"}, "run_times": {"this_property": ["Our DFT code, r²SCAN single point with Bader charges (8 atoms, 800 k-points): 22 s on 4 vCPUs (AMD EPYC)."]}}